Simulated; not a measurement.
{"formula": "ZnSe", "space_group": "F-43m", "property": "a dopant's or impurity's charge states, levels and formation energy", "of": {"defect": "Co on Zn's site"}, "series": ["Guests on Zn's site in ZnSe (F-43m)", "Co on Zn's site in different crystals"], "results": {"r²SCAN": {"method": {"name": "r²SCAN supercell at one k-point, searched from several starting structures in PBEsol, corrected for its size, and set against HSE06's band edges, with the energies of the states that are stable or nearly so from a larger supercell of 128 atoms", "program": "VASP 6.6.1 for the supercells and the alignment of the band edges, and our DFT code for the host's permittivities, gap in HSE06 and competing phases, with our own scripts for the search, the relaxations and the size correction", "known_error": "As it's run here, against 45 measured levels of 3d metals on a site (19 in Si or Ge), this method was 0.21 eV off on average, or 17% of the gap (101% at worst), and mostly too high, where guessing mid-gap is 24% off. Any that it didn't find in the gap (8) count as at its edge. That missed our pass mark, since it often mistook the change from one guest to another. As it's run here, 30 levels of 3d metals were 0.19 eV from measured ones on average, or 22% of their mean depth, and mostly too high. Any that it didn't find in the gap (1) count as at its edge. The tests of the method as it's run here weren't blind: the calculation, and our rules for which values count, were refined after results on those cases had been seen, though nothing was fitted to them. With earlier builds and no larger supercell, a blind test passed our mark on 28 levels of Ti to Cu, nearly all in tetrahedral semiconductors, whose depths were 0.18 eV from measured ones on average (21% of the mean depth), though both in gaps of over 3.5 eV were 0.8 eV too high. Formation energies were checked only for 8 interstitial 3d metals in Si, and were 0.43 eV (16%) from measured ones on average, and mostly too low.", "formation_energies": "They are VASP's, all lowered by 0.01 eV, which is our DFT code's difference from it on single points at a charge of 0, each with its own elements. That is because VASP's PAW files here are lighter."}, "values": {"host_band_gap_in_HSE06_eV": 2.42, "stable_charges": [0, -1], "further_charges_may_be_stable": true, "transition_levels": [{"charges": "0/-1", "above_valence_band_eV": 2.23, "below_conduction_band_eV": 0.2}], "formation_energy_with_fermi_level_at_valence_band_top_eV": {"0": 0.04, "-1": 2.26}, "formation_energy_with_fermi_level_in_mid_gap_eV": 0.04, "growth_for_these_energies": {"favours_the_defect": "most", "chemical_potentials_from_elements_at_0_K_eV": {"Co": 0.0, "Zn": -1.05}, "in_equilibrium_with": ["solid CoSe (structure by analogy)"]}, "unpaired_electrons": {"0": 3, "-1": 2}}, "bader_charges": {"method": "Bader's partition of r²SCAN's density in our DFT code, on VASP's structures and spins, in units of e. They are usually much smaller than formal charges.", "by_the_cell's_charge": {"0": {"guest": 0.84, "atom_that_it_replaces": 0.84, "nearest_neighbours": [{"element": "Se", "count": 4, "mean_charge": -0.84, "in_the_perfect_crystal": -0.84}]}, "−1": {"guest": 0.54, "atom_that_it_replaces": 0.84, "nearest_neighbours": [{"element": "Se", "count": 4, "mean_charge": -0.85, "in_the_perfect_crystal": -0.84}]}}}, "second_code": {"method": "Our DFT code repeated the stable states in r²SCAN as single points on VASP's structures and spins, with its own PAW files and its own energies of the elements. It then searched each for a lower electronic state, with the spin free and the atoms held. The structures, the band edges, any change in a larger supercell and any hydrogen-like estimate are taken from the first calculation, so those aren't checked.", "levels_above_valence_band": {"(0/−1)": {"VASP_eV": 2.23, "dft_eV": 2.24, "difference_as_percent_of_the_gap": 0.5}}, "formation_energy_from_the_elements_in_mid_gap": {"VASP_eV": 1.1, "dft_eV": 1.09, "difference_as_percent": -1.3}, "search_by_charge": {"0": "It found no state more than 0.05 eV lower.", "−1": "It found no state more than 0.05 eV lower."}}}, "HSE06": {"method": {"name": "HSE06 supercell at one k-point, with the atoms relaxed from where r²SCAN left them after a search in PBEsol, and corrected for its size, with r²SCAN's changes of energy in a larger supercell of 128 atoms", "program": "Our DFT code, after the semilocal runs in VASP 6.6.1, with our own scripts for the search, the relaxations and the size correction", "known_error": "As it's run here, against 45 measured levels of 3d metals on a site (19 in Si or Ge), this method was 0.18 eV off on average, or 16% of the gap (101% at worst), where guessing mid-gap is 24% off. Any that it didn't find in the gap (7) count as at its edge. That missed our pass mark, since it often mistook the change from one guest to another. As it's run here, 30 levels of 3d metals were 0.18 eV from measured ones on average, or 21% of their mean depth. Any that it didn't find in the gap (5) count as at its edge. The tests of the method as it's run here weren't blind: the calculation, and our rules for which values count, were refined after results on those cases had been seen, though nothing was fitted to them."}, "values": {"host_band_gap_eV": 2.42, "stable_charges": [0], "transition_levels": []}}, "DD-RSH-CAM": {"method": {"name": "DD-RSH-CAM supercell at one k-point, with the atoms relaxed from where r²SCAN left them after a search in PBEsol, and corrected for its size, with r²SCAN's changes of energy in a larger supercell of 128 atoms", "program": "Our DFT code, after the semilocal runs in VASP 6.6.1, with our own scripts for the search, the relaxations and the size correction", "known_error": "As it's run here, against 42 measured levels of 3d metals on a site (19 in Si or Ge), this method was 0.23 eV off on average, or 19% of the gap (89% at worst), where guessing mid-gap is 24% off. Any that it didn't find in the gap (7) count as at its edge. That missed our pass mark, since it often mistook the change from one guest to another. It gave no value for 3 more. As it's run here, 27 levels of 3d metals were 0.44 eV from measured ones on average, or 51% of their mean depth. We count that as a miss. Any that it didn't find in the gap (7) count as at its edge. It gave no value for 3 more, which may be the harder ones. The tests of the method as it's run here weren't blind: the calculation, and our rules for which values count, were refined after results on those cases had been seen, though nothing was fitted to them."}, "values": {"host_band_gap_eV": 3.08, "stable_charges": [0], "transition_levels": []}}}, "formation_energy_from_the_elements_in_mid_gap": {"about": "The guest comes from its element at 0 K, and any atom that it replaces returns to its own, so no compound limits their chemical potentials. The Fermi level is in the middle of HSE06's gap, and each method has its own lowest charge there. The elements have r²SCAN's structures and magnetic orders in each method, but for weak moments and moves worth under 0.05 eV, and any change that r²SCAN found in a larger supercell is added in each. Unless it's noted otherwise, the r²SCAN and rev-vdW-DF2 values are VASP's, shifted by our DFT code's difference from it on single points in r²SCAN. The HSE06 value comes from the same code and supercells as its levels, with no dispersion forces. The rev-vdW-DF2 value comes from single points in VASP on r²SCAN's structures and spins, at each charge within 0.5 eV of the lowest in r²SCAN. HSE06's and rev-vdW-DF2's formation energies haven't been checked against measurements. HSE06's value rests on elemental Co, and a hybrid is poorly suited to a magnetic metal.", "r²SCAN": {"program": "VASP, shifted towards our DFT code", "charge": 0, "energy_eV": 1.09}, "HSE06": {"program": "our DFT code", "charge": 0, "energy_eV": 0.18, "by_charge_with_fermi_level_at_valence_band_top_eV": {"0": 0.18}}, "rev-vdW-DF2": {"program": "VASP, shifted towards our DFT code", "charge": 0, "energy_eV": 1.62}, "agreement": {"on_the_sign": "they agree", "spread_eV": 1.44, "spread_as_percent_of_the_mean_size": 149}}, "explaining_quantities": {"about": "These are for the first supercell, and the charges that came out stable, except those whose energy is only an estimate. Each functional relaxes from the last one's structure, and stops once it's predicted to gain under 8 meV more (16 in r²SCAN, after its first step), so distances may be a few hundredths of an Å off its own minimum, or still the last one's. One k-point can split bonds that should be equal, by as much as 6% for a soft centre in a narrow gap, and so a splitting of that size doesn't show a real distortion. A guest's move off its site may be false too. Orbitals are Kohn–Sham ones at the supercell's one k-point, which misses the band edges, and count from that functional's own valence-band top with no correction for the cell's charge, so they aren't transition levels. The nearest atoms needn't all be bonded.", "host_band_edges_on_r²SCAN's_structure_with_the_mean_potentials_aligned": {"r²SCAN": {"valence_band_top_eV": 0.0, "conduction_band_bottom_eV": 1.86}, "HSE06": {"valence_band_top_eV": -0.34, "conduction_band_bottom_eV": 2.08}}, "host_static_permittivity_in_r²SCAN_principal_values": [9.5, 9.5, 9.5], "r²SCAN": {"moments_and_shares": "within VASP's atomic spheres", "nearest_atoms_of_the_replaced_atom_Å": {"Se": [2.45, 2.45, 2.46, 2.46]}, "by_charge": {"0": {"nearest_atoms_Å": {"Se": [2.43, 2.43, 2.43, 2.43]}, "guest_off_its_site_Å": 0.03, "largest_move_of_a_host_atom_Å": 0.04, "the_cell's_moment_μB": 3, "moment_on_the_guest_μB": 2.44, "highest_filled_orbital": {"eV": 0.0, "percent_on_the_guest": 6}, "lowest_empty_orbital": {"eV": 1.77, "percent_on_the_guest": 86}}, "-1": {"nearest_atoms_Å": {"Se": [2.39, 2.4, 2.44, 2.44]}, "guest_off_its_site_Å": 0.12, "largest_move_of_a_host_atom_Å": 0.09, "the_cell's_moment_μB": 2, "moment_on_the_guest_μB": 1.86, "highest_filled_orbital": {"eV": 1.78, "percent_on_the_guest": 86}, "lowest_empty_orbital": {"eV": 2.98, "percent_on_the_guest": 1}}}}, "HSE06": {"moments_and_shares": "Hirshfeld's and Voronoi's, in our DFT code", "nearest_atoms_of_the_replaced_atom_Å": {"Se": [2.45, 2.45, 2.46, 2.46]}, "by_charge": {"0": {"nearest_atoms_Å": {"Se": [2.44, 2.44, 2.44, 2.44]}, "guest_off_its_site_Å": 0.03, "largest_move_of_a_host_atom_Å": 0.02, "the_cell's_moment_μB": 3, "moment_on_the_guest_μB": 2.62, "highest_filled_orbital": {"eV": -0.08, "percent_on_the_guest": 2}, "lowest_empty_orbital": {"eV": 2.99, "percent_on_the_guest": 69}}}}, "DD-RSH-CAM": {"moments_and_shares": "Hirshfeld's and Voronoi's, in our DFT code", "nearest_atoms_of_the_replaced_atom_Å": {"Se": [2.45, 2.45, 2.46, 2.46]}, "by_charge": {"0": {"nearest_atoms_Å": {"Se": [2.48, 2.48, 2.48, 2.48]}, "guest_off_its_site_Å": 0.02, "largest_move_of_a_host_atom_Å": 0.04, "the_cell's_moment_μB": 3, "moment_on_the_guest_μB": 2.82, "highest_filled_orbital": {"eV": -0.1, "percent_on_the_guest": 1}, "lowest_empty_orbital": {"eV": 4.2, "percent_on_the_guest": 2}}}}}, "structure": {"host": {"relaxed_in": "r²SCAN", "relaxed_by": "our DFT code", "cell": {"a": 5.667}, "sites": [["Zn", "4a", 0, 0, 0], ["Se", "4c", 0.25, 0.25, 0.25]], "starting_structure": "a measured one from the Crystallography Open Database"}, "defect_in_r²SCAN": {"supercell_vectors_Å": [[-8.5, 0.0, 8.5], [0.0, 8.5, 8.5], [-8.5, 8.5, 0.0]], "the_16_nearest_atoms_from_the_guest_by_charge_Å": {"0": [["Se", -1.42, -1.38, 1.41], ["Se", 1.41, -1.39, -1.41], ["Se", 1.39, 1.42, 1.4], ["Se", -1.4, 1.42, -1.39], ["Zn", 2.83, -2.8, 0.0], ["Zn", 0.0, -2.8, 2.83], ["Zn", -0.01, -2.8, -2.84], ["Zn", -2.84, -2.8, 0.0], ["Zn", 2.83, 0.04, 2.83], ["Zn", 2.83, 0.04, -2.84], ["Zn", -2.84, 0.04, -2.83], ["Zn", -2.84, 0.04, 2.83], ["Zn", 2.82, 2.86, -0.01], ["Zn", 0.0, 2.86, -2.83], ["Zn", -0.01, 2.87, 2.83], ["Zn", -2.83, 2.86, 0.0]], "-1": [["Se", -1.42, 1.29, -1.43], ["Se", 1.45, 1.26, 1.44], ["Se", 1.39, -1.48, -1.35], ["Se", -1.35, -1.49, 1.38], ["Zn", -2.82, 2.7, -0.02], ["Zn", -0.02, 2.7, -2.82], ["Zn", 0.06, 2.69, 2.84], ["Zn", 2.84, 2.69, 0.05], ["Zn", -2.78, -0.15, 2.81], ["Zn", 2.82, -0.16, -2.79], ["Zn", -2.82, -0.11, -2.83], ["Zn", -2.78, -2.91, 0.05], ["Zn", 0.06, -2.91, -2.78], ["Zn", 2.85, -0.1, 2.85], ["Zn", -0.02, -2.92, 2.81], ["Zn", 2.81, -2.91, -0.02]]}}}, "notes": {"on all the methods": ["Charges from +3 to −3 were calculated, in a supercell of 54 atoms whose images lie 12.0 Å apart. There, at one mean-value k-point, away from Γ, VASP relaxed 45 defect structures with PBEsol, and then, with r²SCAN, the best at each charge that the defect held. A relaxation stops, often at its first step in the second functional, once it is predicted to gain under 4 meV more in the first or 8 meV in the second (16 after its first step), and that gain is counted. One that runs out of steps may have up to 50 meV left. The size correction (after Kumagai and Oba) uses a static permittivity of 9.5. Of the structures in PBEsol, 8 began from random distortions, at charges of 0 and −1. Where PBEsol left other forms near the best there, the lowest few were relaxed in r²SCAN too. That stage found no clearly lower state that is counted.", "Only the nearest neighbours are listed, so longer bonds may be left out.", "Every value leaves out spin–orbit coupling, which in r²SCAN narrows the host's gap by 0.12 eV (7%).", "The host was relaxed with its symmetry kept. On a coarser k-mesh that both codes took, VASP's gap with the supercell's PAW files differs from our DFT code's in HSE06 by −0.020 eV (−0.8%), and in DD-RSH-CAM by −0.033 eV (−1.1%).", "DD-RSH-CAM's share of exact exchange comes from the electronic permittivity in r²SCAN, and wasn't made self-consistent. Fitted to the screening in the random-phase approximation on r²SCAN's bands, its inverse range is 1.23 Å⁻¹.", "The search can still miss a lower structure. In 91 settled defects of a random sample, twelve further random starting structures at each charge that they held lowered the least energy at some Fermi level by over 0.1 eV in 11, in r²SCAN's first supercell. The median of those falls was 0.4 eV (17% of the gap), and the largest 1.9 eV. Counting unstable charges too, 27 of 424 states fell by over 0.1 eV. This record's values include no such further random structures.", "To scale any error here, 0.1 eV is 4.1% of this crystal's gap in HSE06. The tests and other runs of ours that the methods' notes cite mostly used earlier builds of the programs."], "on r²SCAN": ["Aligned by the mean electrostatic potential, HSE06's valence-band top lies 0.34 eV below r²SCAN's, and its conduction-band bottom 0.22 eV above r²SCAN's, whose gap is 1.86 eV with the supercell's settings. Unless it is said below, a deep level stays put while those edges move, so its depth changes by that edge's shift.", "With r²SCAN, VASP also relaxed the states that are stable or nearly so in a larger supercell, of 128 atoms whose images lie 16.0 Å apart, and corrected them likewise. That changed their energies by 0.00 eV at 0 and +0.03 eV at −1. The results include those changes, while the structures and the relaxation that follows a capture are the first cell's. Any other charge takes the change of the nearest one that was repeated. Counting from the valence-band top, the first cell alone gave (0/−1) at 2.20 eV.", "No positive state was found to be stable in the gap (though the crossing (+3/0) lies only 0.48 eV inside the valence band).", "At a charge of 0, with three unpaired electrons and 89% of the atoms' spin on one Co, it has 4 Se at 2.43 Å, where Zn had 4 Se at 2.45 Å. At a charge of −1, with two unpaired electrons and 96% of the atoms' spin on one Co, it has 4 Se at 2.39 to 2.44 Å, where Zn had 4 Se at 2.45 Å.", "Of that relaxation, 0.09 eV is the correction for the cell's size, mostly for the ions' polarisation beyond it. The motion and its forces are only those within the cell. By the forces that set off that motion, the phonons' mean energy is 21 meV, and so the Huang–Rhys factor is 10. That makes the band 0.16 eV wide at half its height in the cold, and 0.26 eV at 300 K. The two states' parabolas cross 4.7 eV up, which is the classical barrier to capture without light. Any error in HSE06's gap passes into these energies. Stiff modes rule the phonons' mean energy, so the Huang–Rhys factor is a lower bound. This isn't the light of a transition within Co's own d or f shells, which wasn't calculated. In our tests of an earlier version of this method in GaN, emission peaks were 0.15 to 0.9 eV too low, or 4 to 26% of its gap.", "Where Co has a partly filled d or f shell, its levels are less sure, since r²SCAN misplaces such a shell. At a charge of +3 a state with two unpaired electrons lay lowest in PBEsol, but had some of its charge in a band. So the one that was kept, with no unpaired electrons, may be an excited state, and that charge more stable than it seems.", "With the Fermi level at the valence-band top, the formation energy is 10.69 eV at a charge of −3. By these runs that charge is never stable, and in a larger cell the defect may not keep it.", "No formation energy is given at a charge of +3, where the spin that lay lowest in PBEsol had some of its charge in a band, so that the one that was kept may be an excited state.", "With the Fermi level less than 0.16 eV below the conduction-band bottom its energy is below zero, so it would form until it had pushed the Fermi level back.", "The level (0/−1) lies inside r²SCAN's own conduction band, and would leave the gap if it moved with that edge to HSE06's. HSE06 often makes so wide a gap too narrow, by a few tenths of an eV or, in the widest, by over 2 eV, so levels may lie further from one edge or both than is given, and one just inside the true gap may be missed. The edges' error also passes into the formation energies of charged states, and of those with a shallow or localised carrier.", "The chemical potentials rest on energies at 0 K in r²SCAN, by our DFT code, of the elements, the host and any competing phases, each relaxed within its symmetry and searched for lower magnetic states in small cells. Those phases were picked from lists of known and predicted crystals by earlier calculations and learned potentials' estimates, so one may have been missed. Unmeasured cells that seem to be only the host with a little of the guest weren't counted.", "The formation energy depends only on the difference between the two chemical potentials, and other pairs may give the same."], "on HSE06": ["Our DFT code then relaxed the perfect cell and six of the defect's structures in HSE06, on the same lattice. The perfect cell's atoms hardly moved. The valence-band top is the perfect cell's highest level, moved by HSE06's step from its k-point to the true top, and the gap of 2.4 eV is HSE06's by our DFT code.", "At each structure's end our DFT code searched for a lower electronic state, with the net spin free. The atoms were held in that search, so it can miss a state that is lower only once they have moved. At a charge of +3 it found a state 0.65 eV lower, with a net moment of 2.0 μB, which isn't counted, since a carrier is in a band or a wide orbital there, which gains too much by exchange with itself in so small a cell. At a charge of −3 it found a state 0.74 eV lower, with a net moment of 2.0 μB, which isn't counted, since a carrier is in a band or a wide orbital there, which gains too much by exchange with itself in so small a cell.", "With r²SCAN, VASP also relaxed the states that are stable or nearly so in a larger supercell, of 128 atoms whose images lie 16.0 Å apart, and corrected them likewise. That changed their energies by 0.00 eV at 0 and +0.03 eV at −1. HSE06 wasn't run in that cell, and its energies at those charges are given the same changes. Any other charge takes the change of the nearest one that was repeated.", "The defect is neutral at every Fermi level, with no level found in the gap. No positive state was found to be stable in the gap. No negative state was found to be stable in the gap (though the crossing (0/−1) lies only 0.05 eV inside the conduction band).", "At a charge of 0, with three unpaired electrons and 87% of the atoms' spin on one Co, it has 4 Se at 2.44 Å, where Zn had 4 Se at 2.45 Å.", "The defect's own relaxation in HSE06 gained 0.04 eV at +3, 0.00 eV at 0, 0.01 eV at −1 and 0.01 eV at −3.", "Where Co has a partly filled d or f shell, its levels are less sure, since its starting structures and spins come from semilocal functionals, and a hybrid too can misplace such a shell.", "HSE06 often makes so wide a gap too narrow, by a few tenths of an eV or, in the widest, by over 2 eV, so levels may lie further from one edge or both than is given, and one just inside the true gap may be missed."], "on DD-RSH-CAM": ["Our DFT code then relaxed the perfect cell and six of the defect's structures in DD-RSH-CAM, on the same lattice. The perfect cell's atoms hardly moved. The valence-band top is the perfect cell's highest level, moved by DD-RSH-CAM's step from its k-point to the true top, and the gap of 3.1 eV is DD-RSH-CAM's by our DFT code. DD-RSH-CAM's share of exact exchange falls from 100% at short range to 16% at long range, which is the inverse of the crystal's electronic permittivity, and is half way between at 0.4 Å.", "At each structure's end our DFT code searched for a lower electronic state, with the net spin free. The atoms were held in that search, so it can miss a state that is lower only once they have moved. For the states that count it found none more than 0.03 eV lower.", "With r²SCAN, VASP also relaxed the states that are stable or nearly so in a larger supercell, of 128 atoms whose images lie 16.0 Å apart, and corrected them likewise. That changed their energies by 0.00 eV at 0 and +0.03 eV at −1. DD-RSH-CAM wasn't run in that cell, and its energies at those charges are given the same changes. Any other charge takes the change of the nearest one that was repeated.", "The defect is neutral at every Fermi level, with no level found in the gap. No positive state was found to be stable in the gap. No negative state was found to be stable in the gap.", "That puts (0/−1) 0.20 eV below HSE06's conduction-band bottom.", "At a charge of 0, with three unpaired electrons and 94% of the atoms' spin on one Co, it has 4 Se at 2.48 Å, where Zn had 4 Se at 2.45 Å.", "In DD-RSH-CAM some of the charge is in a band at a charge of +3 and −3, so those are left out.", "The defect's own relaxation in DD-RSH-CAM gained 0.02 eV at 0 and 0.02 eV at −1.", "Where Co has a partly filled d or f shell, its levels are less sure, since its starting structures and spins come from semilocal functionals, and a hybrid too can misplace such a shell."]}, "run_times": ["HSE06 single point, with a search for lower states, in our DFT code (54 atoms): 13 s on one H200.", "HSE06 relaxation, with a search for lower states, in our DFT code (54 atoms): 11 s on one H200.", "HSE06 band edges of the host in our DFT code (2 atoms): 9 s on 16 vCPUs (Intel Xeon).", "HSE06 relaxation, with a search for lower states, in our DFT code, 6 runs (54 atoms): 710 to 1,753 s each on 8 vCPUs (AMD EPYC).", "DD-RSH-CAM single point, with a search for lower states, in our DFT code (54 atoms): 21 s on one H200.", "DD-RSH-CAM relaxation, with a search for lower states, in our DFT code (54 atoms): 12 s on one H200.", "DD-RSH-CAM band edges of the host in our DFT code (2 atoms): 11 s on 16 vCPUs (Intel Xeon).", "DD-RSH-CAM relaxation, with a search for lower states, in our DFT code, 6 runs (54 atoms): 1,388 to 5,654 s each on 8 vCPUs (AMD EPYC).", "HSE06 single point of a reference in our DFT code, 2 runs (2 atoms): 23 to 239 s each on 8 vCPUs (AMD EPYC).", "r²SCAN single point, with a search for lower states, in our DFT code, 3 runs (54 atoms): 44 to 176 s each on 8 vCPUs (AMD EPYC).", "r²SCAN single point of a reference in our DFT code, 2 runs (2 atoms): 8 to 28 s each on 8 vCPUs (AMD EPYC)."]}